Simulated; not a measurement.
{"formula": "Sr2CaWO6", "space_group": "P2_1/c", "property": "the gap and the moments in a hybrid functional", "method": {"name": "a hybrid functional, starting from the crystal as relaxed in r²SCAN", "program": "dft", "settings": {"hybrid": "PBE0"}, "run_in": "PBE0", "as_run": ["The DFT code calculated the crystal as relaxed in r²SCAN, with no atom moved, in PBE0, which has 25% exact exchange at every range, with the rest of exchange and correlation from PBE."], "in_general": "Bands and any moments are made self-consistent in the hybrid from the ground state's magnetic order, with atoms held and without spin–orbit coupling. The less a crystal screens, the more exact exchange it needs. In our tests against 125 nonmagnetic solids' measured gaps, HSE06 was mostly nearer where PBE0 gave under 5 eV, which averaged 0.5 too wide. PBE0 was nearer above. Beyond 6.5 eV both fell short. The DFT code gives the levels and the moments, and our own scripts find the band edges among them."}, "notes": ["The DFT code calculated the crystal as relaxed in r²SCAN, with no atom moved, in PBE0, which has 25% exact exchange at every range, with the rest of exchange and correlation from PBE."], "structure": {"cell": {"a": 5.759, "b": 5.876, "c": 10.026, "beta": 125.22}, "sites": [["Sr", "4e", 0.2391, 0.0426, 0.7485], ["Ca", "2a", 0, 0, 0], ["W", "2d", 0.5, 0, 0.5], ["O", "4e", 0.1918, 0.1874, 0.4602], ["O", "4e", 0.2691, 0.7325, 0.4524], ["O", "4e", 0.3557, 0.0271, 0.2733]], "relaxed_in": "r²SCAN", "starting_structure": "a measured one from the Crystallography Open Database"}, "values": {"band_gap_by_PBE0_in_eV": 5.41}, "notes_on_the_results": {"notes": ["Band gap (PBE0): 5.41 eV, indirect, from a point near k = (0.37, 0, −0.64) to Γ. The least direct gap is 5.46 eV, at Γ. r²SCAN's own gap is 3.59 eV, from a point near k = (0.02, 0.37, 0.22) to Γ, and its least direct gap is 3.63 eV. Here k is in the reciprocal axes of the conventional cell."]}, "run_times": {"this_calculation": ["PBE0 single point with band energies (20 atoms, 24 k-points, bands at 8 k-points): 25 s on 16 vCPUs (AMD EPYC)."]}}